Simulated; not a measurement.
{"formula": "AgTiTeO6", "space_group": "C2/c", "property": "altermagnetism and spin splitting", "method": {"name": "r²SCAN", "program": "dft", "known_error": "Its classing of a given order agreed with a second analysis for all 137 antiferromagnets in our tests, so it is as sure as the calculated order and structure."}, "notes": ["In the calculated order, spins are opposed in all of the Ag–Ag pairs at 4.78 Å and in none at 5.06 Å. The real crystal's pattern can be another.", "The values leave out spin–orbit coupling.", "The remaining notes are on the crystal's structure and ground state.", "r²SCAN can choose the wrong magnetic order, or give one to a crystal that really has none."], "caution": "The crystal's structure or ground state is in some doubt; see the notes after the results.", "values": {"is_altermagnet": false, "largest_spin_moment_within_a_sphere_μB": 0.47, "best_other_order_less_best_altermagnet_meV_per_magnetic_atom": -3.0}, "structure": {"cell": {"a": 5.06, "b": 9.23, "c": 9.566, "beta": 92.05}, "sites": [["Ag", "4a", 0, 0, 0], ["Ti", "4e", 0, 0.3036, 0.25], ["Te", "4e", 0, 0.6323, 0.25], ["O", "8f", 0.1462, 0.472, 0.3573], ["O", "8f", 0.193, 0.1524, 0.3649], ["O", "8f", 0.1943, 0.2274, 0.8571]], "relaxed_in": "r²SCAN", "starting_structure": "a calculated one from the Alexandria database"}, "ground_state": {"method": "r²SCAN", "program": "dft", "energy_above_hull_meV_per_atom": 28, "magnetic_order": "antiferromagnetic"}, "notes_on_the_results": {"notes": ["It isn't an altermagnet, since a translation takes one spin's atoms to the other's, which makes the two spins' bands the same at every k-point. Of the orders that were searched, the best altermagnet lies 3 meV per Ag higher.", "The remaining notes are on the crystal's structure and ground state.", "The crystal's relaxation began in space group P-31c with 18 atoms in the primitive cell, and didn't keep that symmetry.", "Against the structure on which the magnetic orders were first compared, the lowest one's relaxation strains the crystal by up to 3.1% and shifts atoms by up to 0.38 Å.", "Without a U, the gap in r²SCAN of a compound with moments on an open d shell can be several times too narrow."]}}